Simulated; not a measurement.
{"material": "amorphous SiO₂/largely crystalline HfO₂ with an oxide layer of 50% Al and 50% Ta, at 10.9×10¹⁴ cations/cm²", "family": "thinner and thicker dipole layers between amorphous silica and largely crystalline hafnia", "design": {"dopant": "Ta", "codopant": "Al", "share": 50, "cations": 12}, "added_cations_1e14_per_cm2": {"Al": 5.44, "Ta": 5.44}, "method": "Learned potentials made this structure. NEP89 quenched the two films, and PET-MAD relaxed them, and then, with every mass set to 25 u, melted the middle of the stack at 5000 K, held it at 3200 K for 4.5 ps, cooled it to 1400 K in 9 ps and then to 100 K, and relaxed it. r²SCAN at 500 eV (PAW, Γ point, dipole correction) then relaxed it for up to 12 steps, towards 0.12 eV/Å. Atoms tagged 0 stayed where the potentials put them, and those tagged 2 moved as one body. The undoped stacks' and crystalline oxides' values were calculated beforehand in the DFT code, with the same PAW files. A threshold shift is the vacuum step of a blank, which is the same stack with a layer of HfO₂, less this stack's. The blank's layer has as many cations as this one. What HSE06 adds to the blank is taken from a blank with eight. No cell was tested for whether bonds still join the silica to the hafnia.", "check_against_measurements": "At this dose the method failed its check. With La, Al and Y, mean shifts from the blank were 0.37 V off, where predicting no shift gives 0.29, though the three came out in the measured order. From the stack with no layer, which wasn't the check's zero, they were 0.20 V off. The measured values were interpolated or scaled from other doses, and the other elements and quantities are unchecked at this one. Measured with Al alone, in other stacks: +40 mV for each 10¹⁴/cm² (Suarez-Segovia et al., IEEE Electron Device Letters), and +0.12 V for 0.56 nm of its oxide (Zheng et al., IEEE Transactions on Electron Devices, 2022). Measured with Ta alone, in other stacks: about +0.1 V from a cap of unknown dose (Sato et al., VLSI Symposium 2008).", "limits": "There is no silicon channel, gate metal or fixed charge, and the layer was put at the interface by hand. The potentials have no explicit long-range electrostatics. PET-MAD's energies favour large dipoles more than r²SCAN's do, so it probably exaggerates differences between layers. The slab's free faces can set its gap. The melt's height is fixed by an assumed volume for each oxide, which the added thickness mostly repeats.", "note": "This is one small glass. Its step scatters from glass to glass by 0.6 to 1.2 V, depending on the layer, so only the mean of many is a prediction. A state's shares are as the DFT code divides it among the atoms, and another division would give other shares.", "zero_of_the_shifts": "The blank only adds HfO₂ to HfO₂, which should shift nothing, yet its vacuum step lies 0.41 ± 0.05 V from that of the stack with no layer, for an unknown cause. So the zero of these shifts is unsure by about that much, and those from the blank were mostly more negative than the measured ones.", "threshold_shift_of_all_cells_V": {"mean": 0.024, "standard_error": 0.073, "cells": 128, "mean_from_the_stack_with_no_layer": 0.434}, "r2SCAN": {"vacuum_step_hafnia_less_silica_eV": -2.182, "slab_gap_eV": 3.538, "highest_filled_state_shares": {"Si": 0.02, "O": 0.95, "Hf": 0.0, "Ta": 0.01, "Al": 0.03}, "lowest_empty_state_shares": {"Si": 0.01, "O": 0.34, "Hf": 0.01, "Ta": 0.64, "Al": 0.0}, "threshold_shift_V": 0.818, "largest_force_left_eV_per_angstrom": 0.115, "dopants": {"Al": {"effective_coordination_number": 4.22, "oxygen_bond_angstrom": 1.804, "share_of_its_oxygens_on_Si": 0.3, "share_of_its_oxygens_on_Hf": 0.3}, "Ta": {"effective_coordination_number": 4.41, "oxygen_bond_angstrom": 1.897, "share_of_its_oxygens_on_Si": 0.19, "share_of_its_oxygens_on_Hf": 0.24}}, "Si_O_Si_bridges": 43, "oxygens_on_one_Si": 10, "O_O_bonds": 0}, "structure_from_the_learned_potentials": {"cell_angstrom": [10.5, 10.5, 31.0], "elements": "Si O O O O Si Si O O O Si O Si O O Si Si O Si Si O O O O O O O Si O O Si O O O O O O O Si O Si Si O O Si O Si O O O O Si O O O O Si O O O Si O O Si O O Si O O Si Si Si O O O O Hf O O Hf Hf O O O O O Hf O O O O O Hf O O O Hf O O O O O O Hf O O Hf Hf Hf O O O O O Hf O O Hf Hf Hf O O Hf O O Hf O O O O Hf Hf O O Hf O Hf O Hf Hf O Hf Hf O O Ta O Ta Ta O Ta O O O O O Al O O O O O O O Al Ta O O Al Al O O Al Ta O Al O O O O", "tags": "111110100100100011010101010011010011110010011010100100100001111001011011112111211211121112121122212211112122121221111112222221212122112222122222111111111111111111111111111111111111", "positions_angstrom": [[9.262, 3.452, 12.619], [5.232, 8.067, 19.874], [3.968, 7.216, 12.915], [6.528, 1.895, 16.717], [8.955, 2.35, 13.76], [1.683, 9.349, 6.219], [9.128, 6.934, 9.909], [3.358, 4.165, 8.815], [4.925, 0.256, 5.977], [8.179, 8.126, 10.548], [9.61, 0.079, 6.404], [5.833, 0.377, 8.444], [3.228, 1.815, 11.673], [0.012, 7.313, 9.096], [5.95, 8.423, 5.647], [5.747, 9.278, 8.714], [8.336, 1.97, 10.351], [0.284, 3.28, 12.097], [7.364, 8.308, 6.492], [6.166, 0.581, 12.283], [2.105, 6.207, 8.063], [1.186, 5.548, 12.812], [8.967, 1.576, 6.226], [6.927, 4.327, 17.993], [4.511, 8.769, 7.768], [5.572, 8.87, 10.216], [7.072, 8.589, 8.075], [4.584, 9.181, 6.174], [9.817, 1.364, 10.56], [1.82, 1.086, 11.996], [1.116, 0.447, 8.524], [4.596, 1.092, 12.232], [8.209, 4.13, 6.916], [3.106, 8.949, 5.496], [9.17, 4.903, 13.37], [5.051, 4.936, 12.858], [7.077, 1.126, 11.023], [6.557, 9.479, 12.382], [8.014, 2.541, 7.148], [8.266, 6.064, 8.816], [2.853, 6.697, 16.111], [0.682, 6.831, 7.691], [0.907, 7.991, 6.613], [10.113, 10.064, 12.253], [6.718, 8.326, 11.241], [1.533, 2.036, 8.509], [0.483, 0.445, 11.268], [8.243, 2.182, 8.72], [1.511, 4.905, 10.352], [2.145, 10.183, 7.531], [6.48, 2.259, 6.74], [3.015, 8.271, 13.698], [10.131, 0.107, 7.961], [10.202, 5.732, 7.035], [6.59, 1.117, 13.776], [7.892, 6.78, 6.322], [8.597, 5.654, 7.266], [3.987, 2.076, 7.549], [8.492, 9.428, 6.084], [9.631, 6.105, 11.186], [1.533, 4.268, 11.856], [3.823, 6.101, 10.465], [8.314, 3.32, 11.297], [5.31, 1.259, 7.181], [0.48, 10.253, 5.525], [3.561, 1.87, 10.098], [3.064, 2.584, 8.747], [1.198, 10.26, 9.969], [6.186, 6.844, 11.629], [2.675, 5.5, 9.382], [4.683, 6.258, 11.865], [10.117, 6.092, 12.742], [5.388, 0.051, 19.845], [9.889, 7.06, 19.53], [1.939, 9.152, 23.69], [7.167, 0.011, 21.778], [6.972, 9.233, 20.021], [8.637, 0.462, 15.882], [8.937, 9.152, 23.689], [3.644, 9.254, 20.22], [1.919, 6.74, 21.428], [3.689, 8.825, 25.503], [0.103, 0.477, 17.608], [0.145, 7.898, 21.641], [0.262, 10.491, 21.625], [1.934, 1.179, 23.489], [0.218, 3.985, 20.287], [3.784, 2.547, 21.569], [3.677, 5.338, 21.875], [5.438, 3.9, 23.689], [5.389, 2.78, 19.531], [8.939, 3.904, 23.692], [5.388, 6.712, 21.422], [1.4, 2.511, 17.305], [3.688, 1.133, 25.443], [0.187, 6.385, 25.453], [3.69, 10.264, 23.972], [3.997, 7.566, 16.839], [7.188, 6.384, 25.448], [1.939, 3.903, 23.687], [0.198, 4.548, 18.28], [4.689, 3.283, 15.636], [3.63, 0.041, 21.798], [3.636, 4.082, 20.218], [0.191, 3.574, 25.502], [8.839, 4.869, 20.13], [5.438, 7.679, 25.079], [0.187, 10.266, 23.973], [9.013, 6.537, 21.352], [7.187, 3.574, 25.504], [0.125, 2.499, 21.711], [0.187, 8.827, 25.502], [8.936, 1.18, 23.492], [7.333, 7.751, 21.312], [7.003, 4.133, 20.124], [9.541, 2.31, 19.421], [6.423, 6.1, 15.824], [5.482, 1.4, 21.332], [0.218, 8.996, 19.891], [8.937, 7.68, 25.079], [8.939, 6.431, 23.495], [3.689, 6.383, 25.451], [5.437, 2.428, 25.078], [5.436, 1.179, 23.492], [0.188, 1.133, 25.445], [1.914, 1.409, 21.35], [7.186, 8.825, 25.503], [1.97, 5.316, 19.985], [5.436, 6.427, 23.495], [7.29, 2.473, 21.241], [8.938, 2.428, 25.078], [1.937, 7.681, 25.082], [2.006, 0.177, 19.618], [7.091, 5.3, 21.858], [0.188, 5.018, 23.979], [5.439, 9.15, 23.686], [3.689, 5.017, 23.977], [7.189, 1.132, 25.449], [9.046, 1.201, 21.209], [7.188, 5.015, 23.977], [1.937, 6.431, 23.498], [1.938, 2.428, 25.074], [7.189, 10.266, 23.975], [3.688, 3.574, 25.502], [3.815, 1.402, 17.744], [6.768, 7.952, 16.629], [3.707, 5.555, 15.322], [7.692, 1.809, 15.105], [9.935, 9.577, 16.399], [3.611, 4.114, 18.058], [5.276, 4.792, 14.731], [2.58, 9.872, 17.033], [0.214, 5.314, 21.874], [7.113, 3.881, 14.93], [3.933, 9.322, 14.483], [8.88, 10.05, 19.837], [10.488, 6.436, 17.905], [2.035, 8.078, 19.818], [0.115, 8.285, 17.637], [9.905, 7.47, 13.465], [2.895, 3.391, 12.132], [2.154, 7.496, 14.907], [1.923, 8.774, 12.675], [9.042, 3.045, 16.551], [2.06, 0.807, 17.818], [5.005, 2.695, 17.529], [8.352, 8.483, 15.878], [0.422, 9.625, 14.923], [0.325, 8.923, 13.299], [1.865, 4.216, 17.697], [3.637, 7.87, 21.752], [1.707, 5.949, 17.029], [3.95, 9.272, 16.221], [7.986, 4.635, 16.522], [5.346, 5.307, 19.991], [10.154, 2.251, 17.736], [9.123, 6.035, 16.798], [5.727, 9.445, 16.512], [1.931, 2.852, 19.906], [7.332, 8.042, 18.352]]}, "structure_after_r2SCAN": {"cell_angstrom": [10.5, 10.5, 31.0], "elements": "Si O O O O Si Si O O O Si O Si O O Si Si O Si Si O O O O O O O Si O O Si O O O O O O O Si O Si Si O O Si O Si O O O O Si O O O O Si O O O Si O O Si O O Si O O Si Si Si O O O O Hf O O Hf Hf O O O O O Hf O O O O O Hf O O O Hf O O O O O O Hf O O Hf Hf Hf O O O O O Hf O O Hf Hf Hf O O Hf O O Hf O O O O Hf Hf O O Hf O Hf O Hf Hf O Hf Hf O O Ta O Ta Ta O Ta O O O O O Al O O O O O O O Al Ta O O Al Al O O Al Ta O Al O O O O", "tags": "111110100100100011010101010011010011110010011010100100100001111001011011112111211211121112121122212211112122121221111112222221212122112222122222111111111111111111111111111111111111", "positions_angstrom": [[9.255, 3.481, 12.583], [5.24, 8.155, 19.733], [3.971, 7.23, 12.85], [6.527, 1.982, 16.666], [8.947, 2.361, 13.704], [1.683, 9.349, 6.219], [9.131, 6.934, 9.903], [3.358, 4.165, 8.815], [4.925, 0.256, 5.977], [8.2, 8.14, 10.54], [9.61, 0.079, 6.404], [5.833, 0.377, 8.444], [3.213, 1.812, 11.678], [0.012, 7.313, 9.096], [5.95, 8.423, 5.647], [5.747, 9.278, 8.714], [8.334, 1.991, 10.342], [0.276, 3.306, 12.079], [7.364, 8.308, 6.492], [6.16, 0.589, 12.267], [2.105, 6.207, 8.063], [1.187, 5.551, 12.832], [8.967, 1.576, 6.226], [6.972, 4.454, 17.856], [4.511, 8.769, 7.768], [5.581, 8.883, 10.223], [7.072, 8.589, 8.075], [4.584, 9.181, 6.174], [9.828, 1.416, 10.549], [1.803, 1.084, 12.005], [1.116, 0.447, 8.524], [4.588, 1.082, 12.213], [8.209, 4.13, 6.916], [3.106, 8.949, 5.496], [9.169, 4.916, 13.372], [5.034, 4.937, 12.754], [7.083, 1.143, 11.024], [6.58, 9.493, 12.38], [8.014, 2.541, 7.148], [8.266, 6.064, 8.816], [2.885, 6.813, 16.021], [0.682, 6.831, 7.691], [0.907, 7.991, 6.613], [10.061, 10.076, 12.194], [6.743, 8.347, 11.23], [1.533, 2.036, 8.509], [0.467, 0.465, 11.249], [8.243, 2.182, 8.72], [1.531, 4.92, 10.375], [2.145, 10.183, 7.531], [6.48, 2.259, 6.74], [2.983, 8.306, 13.551], [10.131, 0.107, 7.961], [10.202, 5.732, 7.035], [6.565, 1.145, 13.76], [7.892, 6.78, 6.322], [8.597, 5.654, 7.266], [3.987, 2.076, 7.549], [8.492, 9.428, 6.084], [9.637, 6.108, 11.185], [1.539, 4.276, 11.871], [3.846, 6.132, 10.41], [8.298, 3.356, 11.271], [5.31, 1.259, 7.181], [0.48, 10.253, 5.525], [3.545, 1.882, 10.108], [3.064, 2.584, 8.747], [1.196, 10.269, 9.97], [6.211, 6.867, 11.622], [2.675, 5.5, 9.382], [4.701, 6.283, 11.797], [10.121, 6.098, 12.737], [5.394, 0.142, 19.683], [9.902, 7.123, 19.384], [1.944, 9.229, 23.53], [7.164, 0.085, 21.621], [6.976, 9.324, 19.853], [8.634, 0.552, 15.865], [8.942, 9.229, 23.529], [3.649, 9.332, 20.062], [1.917, 6.823, 21.267], [3.694, 8.903, 25.343], [0.131, 0.596, 17.473], [0.136, 7.979, 21.491], [0.274, 10.571, 21.459], [1.939, 1.257, 23.329], [0.221, 4.067, 20.139], [3.794, 2.625, 21.426], [3.678, 5.42, 21.722], [5.443, 3.978, 23.529], [5.393, 2.871, 19.404], [8.944, 3.981, 23.532], [5.399, 6.795, 21.261], [1.41, 2.633, 17.158], [3.692, 1.21, 25.283], [0.192, 6.462, 25.293], [3.694, 10.342, 23.812], [4.022, 7.73, 16.705], [7.193, 6.461, 25.288], [1.944, 3.981, 23.527], [0.2, 4.64, 18.135], [4.668, 3.345, 15.523], [3.635, 0.115, 21.642], [3.646, 4.164, 20.084], [0.195, 3.651, 25.342], [8.852, 4.941, 20.006], [5.442, 7.757, 24.919], [0.192, 10.344, 23.813], [9.019, 6.619, 21.202], [7.191, 3.652, 25.344], [0.125, 2.578, 21.555], [0.192, 8.905, 25.342], [8.94, 1.258, 23.332], [7.346, 7.826, 21.125], [7.016, 4.219, 19.969], [9.543, 2.396, 19.264], [6.456, 6.193, 15.66], [5.494, 1.479, 21.175], [0.214, 9.073, 19.73], [8.942, 7.758, 24.919], [8.944, 6.509, 23.335], [3.694, 6.461, 25.291], [5.442, 2.506, 24.918], [5.44, 1.256, 23.332], [0.192, 1.211, 25.285], [1.924, 1.485, 21.19], [7.191, 8.902, 25.343], [1.982, 5.402, 19.819], [5.44, 6.504, 23.335], [7.304, 2.548, 21.076], [8.943, 2.506, 24.918], [1.942, 7.758, 24.922], [2.028, 0.271, 19.454], [7.088, 5.379, 21.703], [0.193, 5.096, 23.82], [5.444, 9.228, 23.527], [3.694, 5.095, 23.817], [7.193, 1.21, 25.289], [9.052, 1.286, 21.04], [7.193, 5.093, 23.817], [1.941, 6.509, 23.338], [1.943, 2.506, 24.915], [7.194, 10.344, 23.815], [3.692, 3.652, 25.342], [3.809, 1.483, 17.639], [6.756, 8.086, 16.413], [3.736, 5.651, 15.27], [7.68, 1.877, 15.05], [9.96, 9.677, 16.27], [3.616, 4.212, 17.927], [5.266, 4.849, 14.623], [2.57, 10.015, 16.813], [0.234, 5.395, 21.719], [7.079, 3.929, 14.829], [3.876, 9.421, 14.27], [8.884, 10.135, 19.675], [10.505, 6.532, 17.758], [2.032, 8.169, 19.676], [0.128, 8.397, 17.536], [9.902, 7.471, 13.471], [2.883, 3.381, 12.158], [2.162, 7.574, 14.81], [1.859, 8.713, 12.52], [9.027, 3.152, 16.41], [2.048, 0.915, 17.654], [4.986, 2.777, 17.416], [8.382, 8.587, 15.719], [0.432, 9.718, 14.788], [0.29, 8.926, 13.208], [1.875, 4.328, 17.568], [3.64, 7.948, 21.592], [1.734, 6.079, 16.947], [3.943, 9.414, 16.006], [8.001, 4.768, 16.363], [5.352, 5.394, 19.837], [10.161, 2.368, 17.575], [9.166, 6.145, 16.628], [5.734, 9.587, 16.244], [1.941, 2.937, 19.765], [7.288, 8.19, 18.146]]}, "run_times": ["melt and quench of 2 cells with the learned potential PET-MAD, 64 runs (180 atoms): 3,320 to 6,117 s each on 4 vCPUs (AMD EPYC, Intel Xeon).", "r²SCAN relaxation, 128 runs (180 atoms): 128 to 906 s each on 16 vCPUs (AMD EPYC, Intel Xeon).", "HSE06 single point, 4 runs (180 atoms): 454 to 671 s each on 16 vCPUs (AMD EPYC)."]}